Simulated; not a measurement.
{"formula": "CeBi3S6", "space_group": "P2_1/m", "property": "orbital make-up of the electronic states", "method": {"name": "r²SCAN+rVV10, with Löwdin's projections of the states", "program": "our DFT code", "known_error": "In our tests on 61 crystals, our DFT code and VASP agreed within 0.05 eV on a centre and 1 point on a share nine times in ten, but another choice of orbitals often changes a share by 10 to 60% of itself, and typically moves a centre by 0.1 eV, or by 0.3 for an early metal's d and 0.7 for a metal's p."}, "notes": ["Our DFT code projects the states on free atoms' orbitals, made orthogonal by Löwdin's method, and our own script averages over energy, so counts and shares are approximate.", "A shell's centre is the mean energy of the middle 80% of its filled states, over all its element's atoms, and its marks are the means around their 10% and 90% points. Its count includes its share of the bonds, so a formally empty shell has one too.", "Energies are from the valence-band top, and states are counted down to −12 eV, or −17 for Ce 5d, Bi 6s, Bi 6p and S 3p. A shell may have gaps between its marks, so its centre is a mean and needn't be a level. Weight in a distant band can pull a mark far out, and the centre too.", "The shares of the highest filled and the lowest empty state are means over any states that are degenerate with them. Those within 0.3 eV can differ, since a flatter band nearby can outweigh that state.", "The rest of the states lies in shells that aren't named, such as most elements' outer s, or in no orbital, as between the atoms. Most metals' empty p shells aren't projected on, so their neighbours' counts and shares take in part of that weight.", "The d shell of Ce is wide enough to take in part of the neighbours' states, so its weight in the filled states can be too high.", "These states are calculated without spin–orbit coupling, which would split Bi 6p and Ce 4f, and could mix or swap the make-up of the band edges.", "The remaining notes are on the crystal's structure and ground state.", "r²SCAN leaves the 4f electron of trivalent Ce at the Fermi level, which can make an insulator a metal. A partly filled 4f shell has several states in r²SCAN, and a calculation can end in one that is up to 0.1 eV per atom above the lowest.", "The ground state's band edges weren't searched for again with spin–orbit coupling, so its gap with that may be too wide. The ground state's two gaps alone don't show whether spin–orbit coupling has inverted the bands.", "Beside the open 4f shell of trivalent Ce, Eu or Yb, the gap in r²SCAN+rVV10 usually opens at the 4f levels, and was 4 to 8 times too narrow in our tests on five oxides.", "With spin–orbit coupling a gap in r²SCAN+rVV10 is usually too narrow, unless the bands are inverted, so it needn't be nearer the real one than the gap without.", "r²SCAN+rVV10 can choose the wrong magnetic order, or give one to a crystal that really has none."], "caution": "The crystal's structure or ground state is in some doubt; see the notes after the results.", "structure": {"cell": {"a": 11.494, "b": 4.008, "c": 11.638, "beta": 106.33}, "sites": [["Ce", "2e", 0.0403, 0.25, 0.1888], ["Bi", "2e", 0.1544, 0.25, 0.5922], ["Bi", "2e", 0.4335, 0.25, 0.3346], ["Bi", "2e", 0.6893, 0.25, 0.9826], ["S", "2e", 0.1114, 0.25, 0.9621], ["S", "2e", 0.4081, 0.25, 0.5847], ["S", "2e", 0.4716, 0.25, 0.1171], ["S", "2e", 0.7568, 0.25, 0.7823], ["S", "2e", 0.8041, 0.25, 0.2524], ["S", "2e", 0.9282, 0.25, 0.6117]], "relaxed_in": "r²SCAN+rVV10", "starting_structure": "a calculated one from the Alexandria database"}, "values": {"filled_shells": {"Ce 5d": {"electrons_per_atom": 1.7, "centre_eV": null, "lower_mark_eV": null, "upper_mark_eV": -2.0}, "Ce 4f": {"electrons_per_atom": 1.2, "centre_eV": -0.24, "lower_mark_eV": -2.4, "upper_mark_eV": 0.0}, "Bi 6s": {"electrons_per_atom": 1.9, "centre_eV": -10.97, "lower_mark_eV": -14.6, "upper_mark_eV": -3.9}, "Bi 6p": {"electrons_per_atom": 2.1, "centre_eV": null, "lower_mark_eV": null, "upper_mark_eV": -2.8}, "S 3p": {"electrons_per_atom": 4.7, "centre_eV": -3.21, "lower_mark_eV": -5.6, "upper_mark_eV": -1.7}}, "shares_within_0.3_eV_of_the_valence_band_top_percent": {"Ce 4f": 97, "S 3p": 1, "Ce 5d": 1, "Bi 6p": 1}, "shares_within_0.3_eV_of_the_conduction_band_bottom_percent": {"Bi 6p": 52, "Ce 4f": 21, "S 3p": 9, "Ce 5d": 3, "Bi 6s": 1, "the rest": 13}, "shares_of_the_highest_filled_state_percent": {"Ce 4f": 97, "S 3p": 2}, "shares_of_the_lowest_empty_state_percent": {"Bi 6p": 65, "S 3p": 8, "Ce 4f": 4, "Ce 5d": 2, "the rest": 21}}, "ground_state": {"method": "r²SCAN+rVV10", "program": "our DFT code", "energy_above_hull_meV_per_atom": 5, "magnetic_order": "antiferromagnetic", "kind_of_order_is_decided_in_this_method": false}, "notes_on_the_results": {"notes": ["Part of Ce 5d lies far down, among the s bands, which pull its lower mark down to −13.0 eV, and can pull its centre too, which comes out at −4.50 eV, so neither is given as a value.", "Part of Bi 6p lies far down, among the s bands, which pull its lower mark down to −13.1 eV, and can pull its centre too, which comes out at −5.30 eV, so neither is given as a value.", "The remaining notes are on the crystal's structure and ground state.", "The magnetic order is undecided, since the states that were compared may fill their orbitals differently.", "In its magnetic order, a distortion strains the crystal by up to 0.2% and shifts atoms by up to 0.01 Å, which is averaged out in the structure that is given."]}, "run_times": {"this_property": ["Our DFT code, r²SCAN+rVV10 single point with density of states (40 atoms, 36 k-points, 175-point k-mesh for the density of states, spin-polarised): 57 min on 16 vCPUs (Intel Xeon)."]}}